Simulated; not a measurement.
{"formula": "FrK5I6", "space_group": "C2/m", "property": "band gap", "method": {"name": "HSE06, without phonons or spin–orbit coupling, but for the values that name the coupling", "program": "dft"}, "notes": ["The change that spin–orbit coupling makes to the gap is from HSE06 made self-consistent with it.", "The remaining notes are on the crystal's structure and ground state.", "Nearly all the compounds of Fr from which the hull is built are copies of like elements' compounds, so a missing competing phase is likelier than usual."], "structure": {"cell": {"a": 8.779, "b": 15.186, "c": 8.76, "beta": 109.63}, "sites": [["Fr", "2a", 0, 0, 0], ["K", "2d", 0, 0.5, 0.5], ["K", "4g", 0, 0.3317, 0], ["K", "4h", 0, 0.1607, 0.5], ["I", "4i", 0.2664, 0, 0.7408], ["I", "8j", 0.2357, 0.3236, 0.7385]], "relaxed_in": "r²SCAN+rVV10", "starting_structure": "a guess, made by putting other elements into another crystal's structure, with its cell estimated from like compounds, by learned potentials and a fit to DFT's volumes"}, "values": {"band_gap_eV": 4.84, "gap_type": "direct", "valence_top_at": "Γ", "conduction_bottom_at": "Γ", "least_direct_gap_eV": 4.84, "band_gap_with_spin_orbit_eV": 4.5, "least_direct_gap_with_spin_orbit_eV": 4.5}, "ground_state": {"method": "r²SCAN+rVV10", "program": "dft", "energy_above_hull_meV_per_atom": 23, "band_gap_eV": 4.36, "band_gap_with_spin_orbit_eV": 4.06, "magnetic_order": "none"}, "notes_on_the_results": {"on_the_method": {"known_error": "In our tests on ten ionic halides to which it gave 4 to 6 eV, HSE06 was 1.1 to 2.6 eV narrower than the measured band gap."}}, "run_times": {"this_property": ["HSE06 single point with band energies (12 atoms, 12 k-points, bands at 4 k-points): 22 s on 32 vCPUs (Intel Xeon).", "HSE06 single point (12 atoms, 8 k-points): 13 s on 16 vCPUs (AMD EPYC).", "HSE06+SOC single point (12 atoms, 8 k-points): 10 min on 32 vCPUs (Intel Xeon).", "Together these used 5.6 vCPU-hours."]}}